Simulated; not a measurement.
{"formula": "BeZnSi2As4", "space_group": "I-4", "property": "self-trapping of a carrier as a small polaron", "of": {"carrier": "hole"}, "method": {"name": "r²SCAN supercell at one k-point, searched from several distortions in PBEsol, with the carrier's self-interaction avoided by taking its energy from an orbital of the distorted, neutral cell and its forces from a run with a twentieth of it", "program": "VASP 6.6.1, with our DFT code for the permittivities", "known_error": "In 34 cases in oxides and halides, of which only three were free holes, it agreed with measurement on whether a carrier traps itself."}, "notes": ["A starting distortion around a single atom was calculated for As, and for no other element.", "Only a few of the crystal's bonds and sites were distorted, so a trap elsewhere isn't ruled out.", "The remaining notes are on the crystal's structure and ground state.", "The gap in r²SCAN is typically 20 to 30% too narrow, by our tests."], "structure": {"cell": {"a": 5.464, "c": 10.814}, "sites": [["Be", "2a", 0, 0, 0], ["Zn", "2c", 0, 0.5, 0.25], ["Si", "2b", 0, 0, 0.5], ["Si", "2d", 0, 0.5, 0.75], ["As", "8g", 0.2374, 0.248, 0.8802]], "relaxed_in": "r²SCAN", "starting_structure": "a calculated one from the Open Quantum Materials Database"}, "values": {"trapping_energy_eV": 0.0}, "ground_state": {"method": "r²SCAN", "program": "our DFT code", "energy_above_hull_meV_per_atom": 10, "magnetic_order": "none"}, "notes_on_the_results": {"notes": ["The supercell has 48 atoms, and its images lie 10.2 Å apart. In that cell, at one mean-value k-point, away from Γ, VASP relaxed one starting distortion with PBEsol, in which it never bound the hole, and then that one with r²SCAN. In r²SCAN, at that k-point, the undistorted cell's highest filled orbital is 77% on As, 12% on Zn and 7% on Si, counting only what lies within spheres about the atoms.", "No self-trapped hole was found. From the likeliest starting structure it spread too far to count as localised in both functionals, even when the forces that it exerts on the atoms were artificially increased. So the trapping energy is given as 0. A large polaron, wider than the cell, isn't ruled out."]}, "run_times": {"this_property": ["Our DFT code, r²SCAN single point (8 atoms, 75 k-points): 8 s on 4 vCPUs (AMD EPYC).", "Our DFT code, r²SCAN DFPT Γ-point phonons, permittivity and Born charges with their ground state (8 atoms, 128 k-points, 432-point k-mesh for the density and further k-points of its own for the field's response): 55 s on 16 vCPUs (AMD EPYC)."]}}